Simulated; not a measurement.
{"formula": "CaGa", "space_group": "Pnma", "property": "plasma frequency and Fermi velocity", "method": {"name": "r²SCAN", "program": "The DFT code and BoltzTraP2 26.3.1", "known_error": "In our tests on 28 metals, its plasma frequencies missed the measured ones by 13% in the median and were mostly too high, most of all in the magnets Fe and FeSn, at 1.7 and 2.6 times the measured."}, "notes": ["BoltzTraP2 interpolated the bands from 1540 irreducible k-points. The sums over the Fermi surface are at 300 K, without spin–orbit coupling. The plasma frequency is Drude's, unscreened. All electrons are taken to have one mean free path λ, which isn't calculated. Correlations that make electrons heavier are left out."], "values": {"plasma_frequency_eV": 2.87, "rms_fermi_velocity_1e5_m_per_s": 3.88, "resistivity_times_mean_free_path_1e-16_ohm_m2": 24.4, "lowest_plasma_frequency_eV": 2.74, "highest_plasma_frequency_eV": 2.93, "resistivity_times_mean_free_path_along_best_axis_1e-16_ohm_m2": 21.8, "resistivity_times_mean_free_path_along_worst_axis_1e-16_ohm_m2": 28.4}, "structure": {"cell": {"a": 16.302, "b": 4.29, "c": 6.017}, "sites": [["Ca", "4c", 0.035, 0.25, 0.2517], ["Ca", "4c", 0.2868, 0.25, 0.5086], ["Ga", "4c", 0.1124, 0.25, 0.7415], ["Ga", "4c", 0.3596, 0.25, 1.0161]], "relaxed_in": "r²SCAN", "starting_structure": "a calculated one from the Open Quantum Materials Database"}, "ground_state": {"method": "r²SCAN", "program": "dft", "energy_above_hull_meV_per_atom": 1, "magnetic_order": "none"}, "notes_on_the_results": {"notes": ["The plasma frequency is 2.93 eV along a, 2.93 along b and 2.74 along c, with a root mean square of 2.87. On their own k-mesh, these sums have 0.55 states per eV and atom at the Fermi level.", "The resistivity times λ is 21.8 × 10⁻¹⁶ Ω m² along b, 23.8 along a and 28.4 along c, with a harmonic mean of 24.4."]}, "run_times": {"this_property": ["r²SCAN single point with band energies, 9 runs (16 atoms, 112 k-points): from 21 s (bands at 50 k-points) to 2.4 min (bands at 1,540 k-points) on 16 vCPUs, summing to 6.7 min.", "BoltzTraP2, band interpolation and Boltzmann transport, 5 runs (16 atoms, 12 bands): from 3 s (50 irreducible k-points) to 18 s (1,540 irreducible k-points) on 4 vCPUs (AMD EPYC), summing to 36 s.", "Together these used 1.8 vCPU-hours."]}}